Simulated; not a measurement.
{"formula": "Cs2BeSe2", "space_group": "Cmmm", "property": "spin–orbit splittings at the band edges", "method": {"name": "r²SCAN with spin–orbit coupling", "program": "dft", "known_error": "In our tests on 11 semiconductors with no atom heavier than tellurium, r²SCAN's split-off energies were typically 5% under the measured ones (in Carrier and Wei, arXiv:cond-mat/0403409), while its gaps are usually too narrow, and its spin splittings have had only one test against measurement (Sakano et al., arXiv:1205.3005)."}, "notes": ["The bands, and so the gap, were made self-consistent with spin–orbit coupling, with no atom moved.", "The crystal has an inversion, which with time reversal keeps every level twofold, so no band's spins are split.", "The remaining notes are on the crystal's structure and ground state.", "The gap in r²SCAN+rVV10 is typically 20 to 30% too narrow, by our tests."], "structure": {"cell": {"a": 8.066, "b": 9.49, "c": 4.622}, "sites": [["Cs", "4i", 0, 0.2164, 0], ["Be", "2c", 0.5, 0, 0.5], ["Se", "4h", 0.2552, 0, 0.5]], "relaxed_in": "r²SCAN+rVV10", "starting_structure": "a calculated one, made by putting other elements into a structure from the Materials Project or the Crystallography Open Database and relaxing it with the learned potential PET-OMat"}, "values": {"r²SCAN_gap_without_the_coupling_eV": 3.26, "r²SCAN_gap_with_the_coupling_eV": 3.24, "valence_top_at": "Γ", "conduction_bottom_at": "Γ", "valence_spin_splitting_meV": 0, "valence_spin_splitting_coefficient_α_eV_Å": 0, "conduction_spin_splitting_meV": 0, "conduction_spin_splitting_coefficient_α_eV_Å": 0}, "ground_state": {"method": "r²SCAN+rVV10", "program": "dft", "energy_above_hull_meV_per_atom": 84, "magnetic_order": "none"}, "notes_on_the_results": {"notes": ["Without the coupling, neither edge is a threefold level that lies clear of the other bands, so no split-off energy is given.", "The remaining notes are on the crystal's structure and ground state.", "The crystal's relaxation began in space group Pbam with 10 atoms in the primitive cell, and ended within 0.03 Å of the higher symmetry of space group Cmmm.", "The crystal lies 84 meV per atom above another structure of this formula, one built by analogy with a form of Cs₂BeO₂, in space group P2_1/c."]}, "run_times": {"this_property": ["r²SCAN single point, 2 runs (5 atoms): 6 s (54 k-points) and 15 s (200 k-points) on 4 vCPUs (Intel Xeon).", "r²SCAN single point with band energies, 3 runs (5 atoms, 54 k-points): from 5 s (bands at 8 k-points) to 11 s (bands at 85 k-points) on 4 vCPUs (Intel Xeon), summing to 22 s.", "r²SCAN+SOC single point with band energies (5 atoms, 54 k-points, with a search for the band edges over many further k-points): 4 s on 16 vCPUs (AMD EPYC).", "Together these used 3.9 vCPU-minutes."]}}